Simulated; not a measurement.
{"film": "amorphous In–Ga–Zn oxide (In:Ga:Zn = 1:4:1)", "defect": "one added H", "series": "Added H atoms in amorphous In–Ga–Zn oxide (In:Ga:Zn = 1:4:1), from site to site", "method": "Plane-wave PAW DFT in our DFT code, at the one k-point (¼, ¼, ¼) and at the film's own fixed lattice. r²SCAN found the structures, with the middle of a smooth cutoff at 330 eV in the searches and then at 540 eV. HSE06, DD-PBE0 and HISS are single points at those structures, at 510 eV. DD-PBE0 has 1/ε∞ = 0.294 of exact exchange, by the film's calculated ε∞, and HISS is a double range-separated hybrid. An even number of electrons was relaxed without spin, and then tested for a lower magnetic state in r²SCAN, but in the hybrids only at saddles with a narrow gap. \"HSE06, relaxed\" is no single point, but has each structure converged again in HSE06. At each charge DFT relaxed starting structures about the site, and for a full shell that stayed there a learned potential proposed more. The lowest form at the site was taken, which needn't be the lowest in the cell. Where hops were searched, it then settled, step by step, into any lower minimum that it reaches with its electrons kept, either over less than 0.2 eV or, if that minimum is no hop away, by a way no higher than its lowest hop. Values are for the settled form unless they say otherwise. H was searched throughout one sphere, of radius 3.5 Å about an O, so its forms lie at different places. At +1 it's a hydroxyl. At −1 it was searched as H⁻ on metal, and separately as a hydroxyl beside two electrons that metals trap within 4.2 Å of the H, and a level takes the lower of those in each method unless it says otherwise. That second search mostly began by drawing two metals together as the O between them made way. It had no learned potential, hops or settling, so how fast its form arises is unknown, and charge 0 wasn't started from it. A hop moves an O or H by over 1.5 Å to another site, or changes what an H is bonded to. It keeps any trapped electrons at every minimum and saddle on its way, and in r²SCAN has a barrier back of at least 0.15 eV. Its barrier is r²SCAN's highest saddle over the start, with no zero-point energy or correction for images. Where it has several, those within 0.1 eV of that one were tested too, and some lower ones, as where its prefactor is large. Its rate adds the waiting time over any of them that lengthens the wait by a quarter or more in some method. An untested one may still be the slowest. A rate is along that one way, and counts no time in any minimum but the start. A hop's end may fall further. A single hop may be undone, so these aren't the activation energies of diffusion. Climbing-image nudged elastic bands (NEBs) ran towards the likeliest neighbouring minima. A saddle was sought at each hump, and any that converged was relaxed down both sides, until saddles, or NEBs with no hump, joined the two ends, or a few rounds had run. The lowest hops found are given, with each sort of end in turn. Rates are from harmonic transition-state theory with quantum modes and no thermal expansion, times Skodje and Truhlar's tunnelling factor for a parabolic barrier. A prefactor is one saddle's rate divided by exp(−barrier/kT), so it includes the zero-point energy, which the barrier leaves out. Every method's rate has r²SCAN's prefactor, in which any other mode within 15 cm⁻¹ of zero counts as 15. The modes are the whole cell's, at the lower cutoff. Structures and charges are r²SCAN's. In, Ga and Zn count as bonded to O within 2.65, 2.35 and 2.5 Å, and to H within 2.45, 2.2 and 2.25. A bond to O is broken or made if it passes that by 0.15 Å on both sides. Coordinates are in Å from the O, the vacant site, the H or the middle of two H.", "film's_making": "The film is modelled by 8 cubic, periodic and stoichiometric cells of 174 atoms, with no surface and no hydrogen of their own. A learned potential cooled each from a melt, at 10 K/ps from 1,900 to 700 K, at no pressure. r²SCAN relaxed the cells to zero pressure, though a cube keeps a shear stress of about 1 GPa, and aged them: it put a vacancy (neutral, and +2) or a proton at each O, or a hydride beside each metal atom, relaxed, undid that and relaxed again, and kept any form that was over 0.04 eV lower with no O–O or metal–metal bond. A wider search can still find lower ones. A sputtered or ALD film isn't made so, and its structure may differ.", "known_errors": "At 34 sites r²SCAN's search was repeated with twice the effort and another seed. Of their 50 lowest barriers, 37 stayed within 0.05 eV. The rest moved by a median of 24%, and three several-fold, mostly as the defect began in another form. At the full cutoff and with opposite finite differences, 12 hops' r²SCAN prefactors moved by 0.08 of a decade (root mean square; 20%), but the harmonic approximation itself wasn't tested. Converged again in cells eight times as large, in r²SCAN at the lower cutoff, 61 barriers moved by 0.10 eV (root mean square; 12% of their mean), and most where the defect rearranges the film widely. Nine more had saddles whose filled level lay over r²SCAN's conduction edge or within 0.3 eV of it, and at least four of those ionised. Even with their electrons kept at the defect, the nine fell by 25% on average (17% in HSE06 at those structures), and two by over 75%. At the same structures, 31 r²SCAN barriers differed in VASP by 0.05 eV (root mean square; 6%). Against the RPA at the same structures, 36 barriers of defects with H were on average 12% lower in r²SCAN, and 7 to 8% in HSE06 and DD-PBE0, while HISS's scattered by 12%. For 24 of bare vacancies, the root mean square difference was 5% in HSE06 and DD-PBE0, 10% in r²SCAN and 14% in HISS. ", "lab_check": "We found no measurement of single hops in a film, or of H⁻'s, so only H⁺'s long-range diffusion was tested. For H⁺ in crystalline In₂O₃, HSE06's diffusivity at 450 °C was 6 times the measured one, within our bar of 30 times, but its activation energy was 44% (0.21 eV) too high, which misses our bar of 25%. In amorphous InGaZnO₄, HSE06's diffusivity (a geometric mean of eight cells) was off from four measured ones by a factor of 12 (from the logarithms' root mean square), within the bar of 30, being about 12 times too low at 100 °C and 19 times too high at 400. Its activation energy was 54% (0.44 eV) over the slope through those four, which misses the bar of 25%, and the other methods' were 46 to 68% over. The search was widened after the first comparison, in which HSE06 had a factor of 14 and 61%. The four are from one study, by way of a later paper's figure, of films rich in H whose ratio we took to be 1:1:1, and don't lie on one line: deuterium's slope up to 200 °C is 0.89 eV, and H's from 300 °C is 1.29. In crystalline ZnO, where we set no bar as measured slopes disagree, HSE06's diffusivity at 300 °C was about 85 times two measured ones, which traps may lower. Models of films' anneals and transistors' drift that were built on like calculations have missed their tests against measurements.", "cell": {"atoms": "In12 Ga48 Zn12 O102", "side_Å": 12.82, "film's_density_g/cm³": 5.53}, "site": "cell 2, site 75, an O that was chosen at random, apart from its cell's others", "charges": [{"charge": "+1", "start": {"hydrogen_is": "a hydroxyl", "hydrogen": [{"nearest_O_Å": 0.97, "next_O_Å": 2.42, "between_those_O_Å": 2.8, "nearest_O's_metals": "In at 2.16 Å (6 O), In at 2.45 Å (6 O)", "Bader_charge_e": 0.58}]}, "search": "12 relaxations at neighbouring places, 35 NEBs and 37 saddles, after pooling with another search in this cell", "hops": [{"hop": "the proton moves to another O", "saddles_on_the_way": 1, "H_moves_Å": [2.06], "film's_change": {"furthest_move": "O by 0.92 Å", "move_over_0.5_Å": "3 O", "bonds_broken": "1 In–O", "bonds_made": "1 In–O and 1 Ga–O"}, "saddle": {"its_unstable_mode_moves_most": "H", "hydrogen": [{"nearest_O_Å": 1.084, "next_O_Å": 1.54, "between_those_O_Å": 2.58, "nearest_O's_metals": "Ga at 1.94 Å (4 O), Ga at 1.94 Å (4 O), In at 2.48 Å (6 O)", "Bader_charge_e": 0.63}], "atoms_within_3.5_Å_of_the_moving_H_xyz": "H 0.00 0.00 0.00; O 0.25 -0.91 -0.54; O -0.81 1.24 0.42; Ga -1.33 -2.00 -0.29; O 1.51 1.56 -1.52; In 0.32 0.34 -2.68; O -2.50 -0.92 0.57; In 0.72 2.71 0.01; Ga 1.90 -1.78 -1.09; In -2.69 0.41 -1.10; In -2.43 0.63 2.00; O -2.06 -1.58 -1.93; O 3.26 -0.71 -0.45; O 1.57 -1.18 2.76; O -1.61 1.41 -2.64; O 2.19 2.16 1.59", "imaginary_wavenumber_cm⁻¹": 313}, "end": {"hydrogen_is": "a hydroxyl", "hydrogen": [{"nearest_O_Å": 0.979, "next_O_Å": 1.99, "between_those_O_Å": 2.89, "nearest_O's_metals": "Ga at 1.90 Å (4 O), Ga at 1.90 Å (4 O)", "Bader_charge_e": 0.64}]}, "end_over_the_start_eV": {"r²SCAN": 0.57, "HSE06": 0.68, "DD-PBE0": 0.73, "HISS": 0.87, "HSE06, relaxed": 0.68}, "barrier_eV": {"r²SCAN": 1.19, "HSE06": 1.33, "DD-PBE0": 1.41, "HISS": 1.6, "HSE06, relaxed": 1.34}, "barrier's_range_across_methods": {"eV": 0.41, "percent_of_their_mean": 30}, "zero-point_change_eV": -0.13, "rates": {"100 °C": {"prefactor_THz": 480.0, "log10_of_the_rate_per_second": {"r²SCAN": -1.4, "HSE06": -3.3, "DD-PBE0": -4.4, "HISS": -6.9, "HSE06, relaxed": -3.4}, "range_in_decades": 5.5, "H's_rate_over_D's": 2.3}, "250 °C": {"prefactor_THz": 180.0, "log10_of_the_rate_per_second": {"r²SCAN": 2.8, "HSE06": 1.4, "DD-PBE0": 0.6, "HISS": -1.1, "HSE06, relaxed": 1.4}, "range_in_decades": 3.9, "H's_rate_over_D's": 1.9}, "400 °C": {"prefactor_THz": 100.0, "log10_of_the_rate_per_second": {"r²SCAN": 5.1, "HSE06": 4.0, "DD-PBE0": 3.4, "HISS": 2.1, "HSE06, relaxed": 4.0}, "range_in_decades": 3.1, "H's_rate_over_D's": 1.7}}}, {"hop": "the proton moves to another O", "saddles_on_the_way": 4, "at_the_highest": "H turns on its O", "H_moves_Å": [4.2], "film's_change": {"furthest_move": "Ga by 1.29 Å", "move_over_0.5_Å": "1 Ga, 1 Zn and 1 O", "bonds_broken": "2 Ga–O", "bonds_made": "2 Ga–O and 2 Zn–O"}, "saddle": {"its_unstable_mode_moves_most": "H", "hydrogen": [{"nearest_O_Å": 0.963, "next_O_Å": 2.0, "between_those_O_Å": 2.9, "nearest_O's_metals": "In at 2.08 Å (5 O), In at 2.17 Å (6 O)", "Bader_charge_e": 0.55}], "atoms_within_3.5_Å_of_the_moving_H_xyz": "H 0.00 0.00 0.00; O 0.48 -0.83 0.12; O -1.63 1.15 -0.12; Zn 0.29 1.88 -0.69; In -1.01 -1.99 0.99; O 1.66 2.22 0.62; In 2.33 -1.61 -0.70; Ga -2.66 -0.10 -1.29; Ga -2.08 1.31 1.78; O -2.49 -1.73 -0.40; O 0.41 1.66 -2.58; O -1.83 -0.57 2.45; O 1.17 0.10 3.06; O -0.46 2.35 2.29", "imaginary_wavenumber_cm⁻¹": 438}, "end": {"hydrogen_is": "a hydroxyl", "hydrogen": [{"nearest_O_Å": 0.976, "next_O_Å": 2.09, "between_those_O_Å": 2.73, "nearest_O's_metals": "Zn at 2.12 Å (5 O), In at 2.16 Å (5 O), In at 2.28 Å (6 O)", "Bader_charge_e": 0.58}]}, "end_over_the_start_eV": {"r²SCAN": 0.7, "HSE06": 0.68, "DD-PBE0": 0.66, "HISS": 0.67, "HSE06, relaxed": 0.69}, "barrier_eV": {"r²SCAN": 1.41, "HSE06": 1.39, "DD-PBE0": 1.38, "HISS": 1.37, "HSE06, relaxed": 1.4}, "barrier's_range_across_methods": {"eV": 0.04, "percent_of_their_mean": 3}, "zero-point_change_eV": 0.0, "rates": {"100 °C": {"prefactor_THz": 8.4, "log10_of_the_rate_per_second": {"r²SCAN": -6.1, "HSE06": -5.9, "DD-PBE0": -5.7, "HISS": -5.6, "HSE06, relaxed": -6.0}, "range_in_decades": 0.5, "H's_rate_over_D's": 1.6}, "250 °C": {"prefactor_THz": 8.5, "log10_of_the_rate_per_second": {"r²SCAN": -0.6, "HSE06": -0.5, "DD-PBE0": -0.4, "HISS": -0.2, "HSE06, relaxed": -0.6}, "range_in_decades": 0.4, "H's_rate_over_D's": 1.5}, "400 °C": {"prefactor_THz": 8.6, "log10_of_the_rate_per_second": {"r²SCAN": 2.4, "HSE06": 2.5, "DD-PBE0": 2.6, "HISS": 2.7, "HSE06, relaxed": 2.4}, "range_in_decades": 0.3, "H's_rate_over_D's": 1.4}}}, {"hop": "the proton moves to another O", "saddles_on_the_way": 1, "H_moves_Å": [2.44], "film's_change": {"furthest_move": "O by 0.58 Å", "move_over_0.5_Å": "1 O", "bonds_made": "1 Ga–O"}, "saddle": {"its_unstable_mode_moves_most": "H", "hydrogen": [{"nearest_O_Å": 1.187, "next_O_Å": 1.33, "between_those_O_Å": 2.38, "nearest_O's_metals": "Ga at 1.86 Å (4 O), Zn at 2.02 Å (4 O), In at 2.45 Å (5 O)", "Bader_charge_e": 0.6}], "atoms_within_3.5_Å_of_the_moving_H_xyz": "H 0.00 0.00 0.00; O 1.02 0.57 0.19; O -1.29 0.23 -0.23; Ga 0.06 1.49 1.49; In -0.35 1.46 -1.64; O 0.44 -2.55 1.29; O -0.69 0.51 2.82; Zn 3.01 0.50 -0.11; O -0.96 2.85 0.59; O 0.45 0.21 -3.04; In -3.20 -0.61 0.43", "imaginary_wavenumber_cm⁻¹": 1267}, "end": {"hydrogen_is": "a hydroxyl", "hydrogen": [{"nearest_O_Å": 0.976, "next_O_Å": 2.37, "between_those_O_Å": 3.28, "nearest_O's_metals": "Ga at 1.91 Å (4 O), Zn at 2.13 Å (4 O), In at 2.48 Å (6 O)", "Bader_charge_e": 0.61}]}, "end_over_the_start_eV": {"r²SCAN": 0.43, "HSE06": 0.44, "DD-PBE0": 0.46, "HISS": 0.54, "HSE06, relaxed": 0.45}, "barrier_eV": {"r²SCAN": 1.46, "HSE06": 1.51, "DD-PBE0": 1.57, "HISS": 1.75, "HSE06, relaxed": 1.51}, "barrier's_range_across_methods": {"eV": 0.28, "percent_of_their_mean": 18}, "zero-point_change_eV": -0.15, "rates": {"100 °C": {"prefactor_THz": 2600.0, "log10_of_the_rate_per_second": {"r²SCAN": -4.4, "HSE06": -4.9, "DD-PBE0": -5.9, "HISS": -8.2, "HSE06, relaxed": -4.9}, "range_in_decades": 3.8, "H's_rate_over_D's": 7.2}, "250 °C": {"prefactor_THz": 420.0, "log10_of_the_rate_per_second": {"r²SCAN": 0.5, "HSE06": 0.1, "DD-PBE0": -0.6, "HISS": -2.2, "HSE06, relaxed": 0.1}, "range_in_decades": 2.7, "H's_rate_over_D's": 3.5}, "400 °C": {"prefactor_THz": 180.0, "log10_of_the_rate_per_second": {"r²SCAN": 3.3, "HSE06": 3.0, "DD-PBE0": 2.5, "HISS": 1.2, "HSE06, relaxed": 3.0}, "range_in_decades": 2.1, "H's_rate_over_D's": 2.6}}}]}, {"charge": "−1", "start": {"hydrogen_is": "H on metal", "hydrogen": [{"nearest_O_Å": 2.587, "its_metals": "In at 1.86 Å (5 O), In at 1.99 Å (5 O)", "Bader_charge_e": -0.45}]}, "search": "22 relaxations at neighbouring places, 15 NEBs and 17 saddles", "ionising": "It can give electrons to the conduction band, as it becomes a hydroxyl. In r²SCAN the lowest such way found has its top 0.76 eV over the start. That is only an upper bound, and has no rate, since the band lies well over its true edge at this k-point. That way is lower than any hop that was found at this charge, so in r²SCAN it would probably ionise first.", "hops": [{"hop": "H moves among the metals", "saddles_on_the_way": 3, "H_moves_Å": [3.54], "film's_change": {"furthest_move": "O by 1.65 Å", "move_over_0.5_Å": "3 O", "bonds_broken": "1 In–O and 1 Ga–O", "bonds_made": "1 In–O and 1 Zn–O"}, "saddle": {"its_unstable_mode_moves_most": "O", "hydrogen": [{"nearest_O_Å": 2.265, "its_metals": "In at 1.73 Å (5 O)", "Bader_charge_e": -0.4}], "moving_O's_metals": "Ga at 1.79 Å (4 O), Ga at 1.82 Å (4 O)", "atoms_within_3.5_Å_of_the_moving_O_xyz": "O 0.00 0.00 0.00; Ga 1.37 -0.46 -1.05; Ga -1.69 -0.53 -0.39; H -0.77 0.01 -2.34; O -1.61 -2.25 0.22; O 2.74 0.68 -0.41; O 0.92 -2.22 -1.57; O -2.76 0.71 0.47; Zn 0.93 -1.61 2.28; O 0.97 0.26 2.82; In -0.28 1.63 -2.71; O 1.68 0.51 -2.67; O 1.56 -2.71 0.87; Ga -0.05 -3.27 -0.06; O 0.86 2.89 -1.53", "imaginary_wavenumber_cm⁻¹": 110}, "end": {"hydrogen_is": "H on metal", "hydrogen": [{"nearest_O_Å": 2.439, "its_metals": "In at 1.84 Å (5 O), In at 1.92 Å (6 O)", "Bader_charge_e": -0.44}]}, "end_over_the_start_eV": {"r²SCAN": 0.44, "HSE06": 0.49, "DD-PBE0": 0.51, "HISS": 0.59, "HSE06, relaxed": 0.47}, "barrier_eV": {"r²SCAN": 0.99, "HSE06": 0.96, "DD-PBE0": 1.01, "HISS": 1.11, "HSE06, relaxed": 0.96}, "barrier's_range_across_methods": {"eV": 0.15, "percent_of_their_mean": 15}, "zero-point_change_eV": -0.01, "rates": {"100 °C": {"prefactor_THz": 4.9, "log10_of_the_rate_per_second": {"r²SCAN": -0.7, "HSE06": -0.3, "DD-PBE0": -0.9, "HISS": -2.3, "HSE06, relaxed": -0.3}, "range_in_decades": 2.1, "H's_rate_over_D's": 0.9}, "250 °C": {"prefactor_THz": 5.0, "log10_of_the_rate_per_second": {"r²SCAN": 3.2, "HSE06": 3.4, "DD-PBE0": 3.0, "HISS": 2.0, "HSE06, relaxed": 3.5}, "range_in_decades": 1.5, "H's_rate_over_D's": 0.9}, "400 °C": {"prefactor_THz": 5.1, "log10_of_the_rate_per_second": {"r²SCAN": 5.3, "HSE06": 5.5, "DD-PBE0": 5.2, "HISS": 4.4, "HSE06, relaxed": 5.5}, "range_in_decades": 1.1, "H's_rate_over_D's": 1.0}}}, {"hop": "from H on metal to a hydroxyl", "saddles_on_the_way": 1, "H_moves_Å": [3.21], "film's_change": {"furthest_move": "O by 0.58 Å", "move_over_0.5_Å": "1 O", "bonds_broken": "1 In–O"}, "saddle": {"its_unstable_mode_moves_most": "H", "hydrogen": [{"nearest_O_Å": 1.49, "its_metals": "In at 1.84 Å (4 O), In at 2.28 Å (5 O)", "Bader_charge_e": -0.15}], "atoms_within_3.5_Å_of_the_moving_H_xyz": "H 0.00 0.00 0.00; O -0.81 0.01 -1.25; In -0.82 -0.73 1.48; In 2.16 -0.72 0.05; Ga 0.61 0.61 -2.23; O 1.20 -1.66 -1.60; Zn 0.03 2.64 -0.03; Ga -2.59 0.62 -0.83; O -1.83 2.09 0.52; O -2.69 -0.77 0.48; O 2.30 0.75 -1.51; O -0.35 -2.86 0.72; Ga -0.01 -2.98 -1.06; O 0.16 2.51 -1.98", "imaginary_wavenumber_cm⁻¹": 1165}, "end": {"hydrogen_is": "a hydroxyl", "hydrogen": [{"nearest_O_Å": 0.961, "next_O_Å": 2.18, "between_those_O_Å": 2.65, "nearest_O's_metals": "Ga at 1.88 Å (4 O), Ga at 2.04 Å (6 O)", "Bader_charge_e": 0.57}], "trapped_electrons": {"of_the_highest_filled_level": "In with 4 O has 26% (and gains 0.76 e), In with 5 O has 14% (and gains 0.36 e)", "closest_of_those_metals": "In–In at 2.92 Å, against 3.47 in the perfect film"}}, "end_over_the_start_eV": {"r²SCAN": -0.1, "HSE06": -0.17, "DD-PBE0": -0.13, "HISS": -0.01, "HSE06, relaxed": -0.17}, "barrier_eV": {"r²SCAN": 1.13, "HSE06": 1.15, "DD-PBE0": 1.2, "HISS": 1.32, "HSE06, relaxed": 1.15}, "barrier's_range_across_methods": {"eV": 0.2, "percent_of_their_mean": 16}, "zero-point_change_eV": -0.05, "rates": {"100 °C": {"prefactor_THz": 75.0, "log10_of_the_rate_per_second": {"r²SCAN": -1.3, "HSE06": -1.6, "DD-PBE0": -2.3, "HISS": -4.0, "HSE06, relaxed": -1.6}, "range_in_decades": 2.6, "H's_rate_over_D's": 2.9}, "250 °C": {"prefactor_THz": 34.0, "log10_of_the_rate_per_second": {"r²SCAN": 2.7, "HSE06": 2.5, "DD-PBE0": 2.0, "HISS": 0.8, "HSE06, relaxed": 2.5}, "range_in_decades": 1.9, "H's_rate_over_D's": 1.9}, "400 °C": {"prefactor_THz": 25.0, "log10_of_the_rate_per_second": {"r²SCAN": 5.0, "HSE06": 4.8, "DD-PBE0": 4.4, "HISS": 3.5, "HSE06, relaxed": 4.8}, "range_in_decades": 1.5, "H's_rate_over_D's": 1.7}}}]}], "note_on_the_runs": "A run of rough relaxations has up to four, with the time of all and the steps of the longest.", "run_times": ["rough r²SCAN relaxations of a search, in our DFT code, 9 runs (175 atoms): 83 to 579 s each on 8 vCPUs (AMD EPYC).", "rough r²SCAN bands, with their saddles and descents, in our DFT code, 50 runs (175 atoms): 103 to 5,042 s each on 8 vCPUs (AMD EPYC, Intel Xeon).", "a rough r²SCAN saddle and its descents, in our DFT code, 2 runs (175 atoms): 208 to 711 s each on 4 vCPUs (AMD EPYC, Intel Xeon).", "r²SCAN saddle search and single point, in our DFT code, 6 runs (175 atoms): 229 to 317 s each on 8 vCPUs (AMD EPYC, Intel Xeon).", "single points in HSE06, DD-PBE0, HISS, with the search for lower states, in our DFT code, 10 runs (175 atoms): 39 to 50 s each on one H100.", "HSE06 saddle search and single point, in our DFT code, 5 runs (175 atoms): 26 to 35 s each on one H100.", "r²SCAN relaxation and single point, in our DFT code, 5 runs (175 atoms): 178 to 283 s each on 8 vCPUs (AMD EPYC, AMD EPYC 9755, Intel Xeon).", "HSE06 relaxation and single point, in our DFT code, 5 runs (175 atoms): 22 to 37 s each on one H100.", "the whole cell's rough r²SCAN force constants, by finite differences, in our DFT code, 7 runs (175 atoms): 185 to 213 s each on one H100."]}